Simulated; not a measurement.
{"formula": "VO(PO4)", "space_group": "C2/m", "property": "effective masses", "method": {"name": "r²SCAN+rVV10 without spin–orbit coupling or phonons, as the bare bands' conductivity masses, averaged over each edge's carriers at 300 K", "program": "The DFT code and BoltzTraP2 26.3.1"}, "notes": ["The layers lie in the bc plane.", "By the lengths of its bonds it only just counts as layered, so the mass within its layers needn't be that of separate sheets.", "A carrier's mass is the harmonic mean over directions.", "The distance to the next band is the least at one k-point, among the states within 0.1 eV of the edge.", "Coordinates of k are in the reciprocal axes of the conventional cell.", "The remaining notes are on the crystal's structure and ground state.", "In our tests on thirteen oxides of pentavalent V, the gap in r²SCAN was from 13% narrower than the measured one to 30% wider, and more often wider."], "caution": "Some of these results are doubtful; see the notes after them.", "values": {"electron_mass_mₑ": 6.2, "electron_masses_by_direction_mₑ": {"along b": 4.2, "along c": 4.6, "normal to the bc plane": 37}, "electron_mass_within_layers_mₑ": 4.4, "electron_density_of_states_mass_mₑ": 12, "effective_density_of_conduction_states_at_300_K_per_cm3": 1.1e+21, "conduction_bottom_at": "zone-boundary point k = (0.5, 0.5, −0.5)", "distance_to_the_next_conduction_band_eV": 0.0, "hole_mass_mₑ": 2.4, "hole_masses_by_direction_mₑ": {"along b": 1.7, "at 4° from c": 1.8, "at 4° from the normal to the bc plane": 8.8}, "hole_mass_within_layers_mₑ": 1.7, "hole_density_of_states_mass_mₑ": 2.8, "effective_density_of_valence_states_at_300_K_per_cm3": 1.2e+20, "valence_top_at": "Γ", "distance_to_the_next_valence_band_eV": 0.23}, "structure": {"cell": {"a": 8.678, "b": 6.184, "c": 6.199, "beta": 105.39}, "sites": [["V", "4i", 0.1841, 0, 0.2204], ["P", "4i", 0.2463, 0, 0.752], ["O", "4i", 0.1221, 0, 0.8909], ["O", "4i", 0.1525, 0, 0.5043], ["O", "4i", 0.3693, 0, 0.2746], ["O", "8j", 0.1457, 0.3004, 0.1953]], "relaxed_in": "r²SCAN+rVV10", "starting_structure": "a calculated one from the Materials Project"}, "ground_state": {"method": "r²SCAN+rVV10", "program": "dft", "energy_above_hull_meV_per_atom": 23, "magnetic_order": "none"}, "notes_on_the_results": {"notes": ["The remaining notes are on the crystal's structure and ground state.", "The crystal lies 23 meV per atom above another structure of this formula, one from the Materials Project in space group P4/n."], "on_the_method": {"known_error": "We have no test on bands as narrow as its electrons', whose masses depend strongly on the functional, and whose real carriers often hop as small polarons, while in our tests the holes' masses of nine semiconductors were 13% off HSE06's."}}, "run_times": {"this_property": ["r²SCAN+rVV10 single point with band energies, 5 runs (14 atoms, 60 k-points): from 7 s (bands at 114 k-points) to 17 s (bands at 320 k-points) on 16 vCPUs (AMD EPYC), summing to 60 s.", "BoltzTraP2, band interpolation and Boltzmann transport (14 atoms, 4 bands, 432 irreducible k-points): 8 s on 4 vCPUs (AMD EPYC).", "Together these used 17 vCPU-minutes."]}}